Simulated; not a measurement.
{"step": "CCHCHO* + O* → CCHCO* + OH*", "face": "Ir(111)", "about": "Part of a network of reactions for the thermal atomic layer deposition of Ir on itself. The slab was cut from the crystal at rev-vdW-DF2's lattice (a = 3.859 Å), and is 11.1 Å thick, with its lowest 67% of atoms held. In rev-vdW-DF2's tests of this slab with Cl, CO and an adatom, a finer k-mesh than the energies' moved an energy of adsorption by up to 0.02 eV (1.0%), a wider cell (where the site was the same) by 0.05 eV (2.3%), and more held layers by 0.06 eV (2.9%), where the percentages are of those energies' mean size.", "method": "Plane-wave PAW DFT in our DFT code. rev-vdW-DF2 made the structures and vibrations, from starts that learned potentials proposed, and r²SCAN+rVV10, optB88-vdW and RPBE are single points on those structures. optB88-vdW is close kin to rev-vdW-DF2, so their agreement shows little, and RPBE has no dispersion, so it binds large fragments too weakly. A star marks what is adsorbed. Each fragment is alone in its cell on a clean face, where a film that grows is crowded and rough. Energies are electronic, with no zero-point energy unless they say so. The slab is Ir96, with its lowest 64 atoms held, in a cell of 1.03 nm² by 27.5 Å, with a dipole correction. Its k-mesh is 2×2 shifted for structures and 3×3 shifted for energies, which are extrapolated from a Gaussian smearing of 0.2 eV. Each energy had a search for lower electronic states. rev-vdW-DF2's also tested for a magnet, and the other methods have spin only where it found one. Wavenumbers are with the slab held still, so by the reduced mass the stretch of a bond to one of its atoms is too low, by up to about half where that atom is much the lighter. Reactants and products are each at their lowest found, and apart, from runs that aren't among those timed here. Atoms count as bonded within 1.22 times the sum of their covalent radii plus 0.1 Å, and hollows of different stacking aren't told apart.", "search": "The learned potential PET-MAD began 18 scans and 40 guesses with the bonds half made, and refined the lowest, which it also tried at 24 other places. Another learned potential climbed from 32 copies of the lowest tops. DFT tried 2 of the lowest paths, and a lower one may exist. Moves between sites and conformers are taken to be faster than the step. One calculator jumped between all these structures, which is the likely cause of any warning on its trajectory's energy.", "known_errors": ["Against 15 barriers of small molecules on Ru, Rh, Ir and NiAl, derived from measurements (three are those of functionals that match molecular beams, one of them RPBE), the mean absolute error was 0.41 eV (46% of the mean size) in rev-vdW-DF2, 0.50 (55%) in r²SCAN+rVV10, 0.35 (39%) in optB88-vdW and 0.16 (18%) in RPBE. On average rev-vdW-DF2 put the 7 from the gas 0.56 eV (77%) too low, the 5 splittings on the surface 0.29 eV (31%) too low and the 3 recombinations 0.28 eV (22%) too high. In rev-vdW-DF2, 29 differences between them of over 0.2 eV (0.87 on average) were 58% off, and 86% had the right sign. So rev-vdW-DF2 missed our pass mark (0.2 eV and 25%, with differences under 50% off and 85% right in sign). RPBE met it. Trends between faces are barely tested. No measured case had a halogen, a precursor or a large ligand, or was on Mo or a silicide.", "A random 162 steps were searched again on PET-MAD alone, about three times as hard and from another seed. In rev-vdW-DF2 its top was over 0.1 eV lower (about 14% of a typical barrier) in 24, and that much higher in 11. Only 10 of the lower ones were converged saddles that lead to the products, and those were at most 0.5 eV lower.", "As a test of the program alone, VASP made r²SCAN+rVV10 single points on the same structures for 1099 steps of smaller fragments without spin. Its barriers differed from our DFT code's by a mean 0.004 eV (0.6% of their mean size), and by at most 0.03."], "outcome": "The top is a saddle that was converged on DFT's forces, with a negative curvature along its mode. DFT relaxations from its two sides gave the structures before and after it. Those could stop at 0.05 eV/Å, so either may be a shelf and no true minimum.", "top_above_the_reactants_eV": {"r²SCAN+rVV10": 2.11, "optB88-vdW": 1.93, "RPBE": 1.72}, "reaction_energy_eV": {"rev-vdW-DF2": 0.18, "r²SCAN+rVV10": 0.23, "optB88-vdW": 0.22, "RPBE": 0.04, "range": "0.19 eV, 113% of their mean size (0.05 eV without RPBE)", "signs": "agree"}, "rates": {"about": "By transition-state theory, at kT/h over the highest in free energy of the top and the two sides, with no tunnelling, diffusion or count of equivalent paths. Where two fragments meet, a constant is per site, and is to be multiplied by both coverages. The adsorbate's atoms vibrate harmonically on a rigid slab, with imaginary modes and those under 50 cm⁻¹ raised to that, which understates the entropy of what is loosely bound.", "°C": [200, 300, 400], "forward": {"rev-vdW-DF2_zero_point_change_to_the_top_eV": -0.2, "rev-vdW-DF2_prefactor_over_the_top_at_300_°C_per_s": "7.5e+13", "log10_rate_constant_per_s": {"rev-vdW-DF2": [-4.5, -1.2, 1.2], "r²SCAN+rVV10": [-6.6, -2.9, -0.3], "optB88-vdW": [-4.7, -1.4, 1.0], "RPBE": [-2.5, 0.5, 2.5], "range": [4.1, 3.4, 2.8], "range_without_RPBE": [2.1, 1.7, 1.5]}}, "backward": {"rev-vdW-DF2_zero_point_change_to_the_top_eV": -0.17, "rev-vdW-DF2_prefactor_over_the_top_at_300_°C_per_s": "2.0e+13", "log10_rate_constant_per_s": {"rev-vdW-DF2": [-3.4, -0.4, 1.7], "r²SCAN+rVV10": [-5.0, -1.8, 0.5], "optB88-vdW": [-3.3, -0.3, 1.8], "RPBE": [-2.9, 0.0, 2.0], "range": [2.1, 1.8, 1.5], "range_without_RPBE": [1.7, 1.5, 1.3]}}}, "in_rev-vdW-DF2": {"apart": {"CCHCHO*": "C to 3 Ir; C to 1 Ir; O to 1 Ir", "O*": "O to 3 Ir", "CCHCO*": "C to 3 Ir; C to 1 Ir (×2)", "OH*": "O to 2 Ir"}, "along_the_path": {"before": {"eV_against_the_top_on_the_structures_mesh": -1.35, "parting_C4–H5_Å": 1.12, "forming_H5–O7_Å": 2.73, "bonded": "C to 3 Ir; C to 1 Ir; O to 3 Ir"}, "top": {"eV_against_the_top_on_the_structures_mesh": 0.0, "parting_C4–H5_Å": 1.51, "forming_H5–O7_Å": 1.11, "bonded": "C to 3 Ir; C to 1 Ir; O to 2 Ir"}, "after": {"eV_against_the_top_on_the_structures_mesh": -0.97, "parting_C4–H5_Å": 3.1, "forming_H5–O7_Å": 0.98, "bonded": "C to 3 Ir; O to 2 Ir"}}, "at_the_top": {"bonds_to_the_slab_Å": {"C1–Ir(s)": [1.99, 2.0, 2.1], "C2–Ir(s)": [2.23], "O7–Ir(s)": [2.11, 2.13]}, "own_bonds_Å": {"C1–C2": 1.43, "C2–H3": 1.1, "C2–C4": 1.48, "C4–O6": 1.18, "H5–O7": 1.11}, "bader_charge_e": -0.84, "bader_charges_e": {"C1": -0.35, "C2": -0.07, "H3": 0.11, "C4": 0.92, "H5": 0.43, "O6": -1.0, "O7": -0.88}, "work_function_eV": {"clean": 5.75, "with_it": 5.46}, "d_band_centre_of_the_bonded_atoms_when_clean_eV": -2.13, "largest_move_of_a_slab_atom_Å": 0.12, "wavenumbers_cm-1": "699i 33 122 175 222 271 299 361 408 472 494 603 709 735 922 1048 1126 1220 1325 1828 3019", "structure_Å": "C1 0.00 0.00 1.27; C2 -0.04 1.08 2.21; H3 -0.97 1.37 2.71; C4 1.15 1.42 3.01; H5 1.85 2.57 2.33; O6 1.67 0.98 3.98; O7 2.45 3.11 1.57; Ir(s) -1.44 -0.72 0.09; Ir(s) 1.41 -0.74 0.09; Ir(s) -0.06 1.72 0.07; Ir(s) 2.74 1.68 0.02; Ir(s) 1.33 4.05 0.05"}}, "run_times": ["a search for a fragment's poses with the learned potential PET-MAD (102 atoms): 462 s on 16 vCPUs (AMD EPYC).", "a search for a step's saddles with the learned potential PET-MAD (103 atoms): 2,574 s on 16 vCPUs (AMD EPYC).", "rev-vdW-DF2 search for a saddle and its ends in our DFT code, with the learned potential PET-MAD choosing the steps, 2 runs (103 atoms): 1,002 to 1,332 s each on 16 vCPUs (AMD EPYC).", "rev-vdW-DF2 relaxation of a slab in our DFT code (96 atoms): 58 s on 16 vCPUs (AMD EPYC).", "rev-vdW-DF2 single point on a slab in our DFT code, with a search for lower electronic states, 3 runs (96 to 103 atoms): 30 to 704 s each on 16 vCPUs (AMD EPYC).", "r²SCAN+rVV10 single point on a slab in our DFT code, with a search for lower electronic states, 2 runs (96 to 103 atoms): 206 to 290 s each on 16 vCPUs (AMD EPYC).", "optB88-vdW single point on a slab in our DFT code, with a search for lower electronic states, 2 runs (96 to 103 atoms): 52 to 101 s each on 16 vCPUs (AMD EPYC).", "RPBE single point on a slab in our DFT code, with a search for lower electronic states, 2 runs (96 to 103 atoms): 39 to 82 s each on 16 vCPUs (AMD EPYC).", "searches for saddles and their ends with a learned potential, and not DFT (103 atoms): 31 s on one shared H100.", "rev-vdW-DF2 force constants of an adsorbate by finite differences in our DFT code, 2 runs (103 atoms): 531 to 839 s each on 16 vCPUs (AMD EPYC)."]}